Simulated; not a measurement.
{"formula": "TiIr", "space_group": "Amm2", "property": "electric field gradients and quadrupole couplings", "method": {"name": "r²SCAN", "program": "dft", "known_error": "These runs use's own PAW data, which differ from the ground state's."}, "notes": ["The gradients are for atoms at rest. Vzz is the tensor's principal value of largest size. A coupling is the size of eQVzz/h, for the isotope's tabulated quadrupole moment Q (Stone, IAEA, INDC(NDS)-0833, 2021). A site's number counts its element's sites in the structure's order.", "Spin–orbit coupling is left out, which can move the gradients at and beside Ir. In our tests it moved some heavy elements' by next to nothing, and Bi's in Bi₂Se₃ by over half."], "caution": "Some of these results are doubtful; see the notes after them.", "values": {"sites": {"Ti1": {"Vzz_1e21_V_per_m2": 1.04, "asymmetry": 0.2, "isotope": "49Ti", "quadrupole_coupling_size_MHz": 6.21, "highest_NQR_line_MHz": 1.33}, "Ti2": {"Vzz_1e21_V_per_m2": -0.85, "asymmetry": 0.57, "isotope": "49Ti", "quadrupole_coupling_size_MHz": 5.07, "highest_NQR_line_MHz": 1.05}, "Ir1": {"Vzz_1e21_V_per_m2": -6.15, "asymmetry": 0.61, "Vzz_axis": "along b", "isotope": "191Ir", "quadrupole_coupling_size_MHz": 121, "highest_NQR_line_MHz": 64.4}, "Ir2": {"Vzz_1e21_V_per_m2": -9.8, "asymmetry": 0.4, "Vzz_axis": "along a (towards a neighbouring Ir)", "isotope": "191Ir", "quadrupole_coupling_size_MHz": 193, "highest_NQR_line_MHz": 99.2}}}, "structure": {"cell": {"a": 2.904, "b": 13.363, "c": 4.621}, "sites": [["Ti", "2a", 0, 0, 0], ["Ti", "4d", 0, 0.1623, 0.4233], ["Ir", "2b", 0.5, 0, 0.5352], ["Ir", "4e", 0.5, 0.1728, 0.9205]], "relaxed_in": "r²SCAN", "starting_structure": "a calculated one from the Alexandria database"}, "ground_state": {"method": "r²SCAN", "program": "dft", "energy_above_hull_meV_per_atom": 33, "magnetic_order": "none"}, "notes_on_the_results": {"notes": ["By Löwdin's projections in the DFT code, Ir1's d orbitals hold 8.00 electrons, and dxy + dx²−y² − (dxz + dyz)/2 − dz² is −0.04, with z along the axis of Vzz; Ir2's d orbitals hold 8.00 electrons, and dxy + dx²−y² − (dxz + dyz)/2 − dz² is +0.03, with z along the axis of Vzz. These counts move charge from anions to cations, so they compare only between sites with like neighbours, and to about 0.03 electron. A positive imbalance makes Vzz more positive, but uneven p orbitals, which aren't counted, often outweigh it.", "The gradient at Ir1 and Ir2 is less sure than the known error says.", "At Ti1 and Ti2, a coarser mesh of k-points may change the gradient by up to a quarter, or by 0.04 × 10²¹ V/m² where it is small.", "The remaining notes are on the crystal's structure and ground state.", "The crystal lies 33 meV per atom above another structure of this formula, one from OQMD in space group Cmmm.", "Another structure of this formula, a measured one (COD 1523519) in space group P4/mmm, lies 9 meV per atom below the crystal."]}, "run_times": {"this_property": ["r²SCAN single point with electric field gradients (6 atoms, 4,320 k-points): 3.5 min on 4 vCPUs (Intel Xeon).", "r²SCAN single point with electric field gradients on a coarser k-mesh as a check (6 atoms, 2,112 k-points): 35 s on 4 vCPUs (Intel Xeon).", "r²SCAN single point (6 atoms, 1,008 k-points): 49 s on 4 vCPUs (Intel Xeon).", "Together these used 20 vCPU-minutes."]}}